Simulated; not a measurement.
{"formula": "GaN", "space_group": "P6_3mc", "property": "point defect", "of": {"defect": "Ta on Ga's site"}, "method": {"name": "HSE06 supercell at one k-point, with the atoms relaxed from where r²SCAN left them after a search in PBEsol, and corrected for its size, with r²SCAN's changes of energy in a larger supercell of 140 atoms", "program": "VASP 6.6.1, with our DFT code for the band gap and the permittivities, and pydefect 0.10.1 for the correction", "known_error": "Twelve levels of V to Ni in five semiconductors, none an oxide or halide, lay 0.2 eV too near the valence band on average and up to 0.75; those tests had no larger supercell, no relaxation in the hybrid and no 4d or 5d guest. This method failed a later check on impurities of many sorts, though it would have passed without the cases in Ge. It missed 11 of 52 measured levels, and we allowed at most a fifth. With each missed one put at a band edge, it was off by 17% of the gap on average, and a guess of mid-gap by 24%. That leaves out 54 more, which it hadn't settled or hadn't been run for. Of the 33 in hosts other than Ge it missed 2, and was off by 9%, against that guess's 24%."}, "notes": ["Charges from +2 to 0 were calculated, in a supercell of 72 atoms whose images lie 9.5 Å apart. There, at one mean-value k-point, away from Γ, VASP relaxed eleven defect structures with PBEsol, and then, with r²SCAN, the best at each charge that the defect held. A relaxation stops, often at its first step in the second functional, once it is predicted to gain under 4 meV more in the first or 8 meV in the second, and that gain is counted. One that runs out of steps may have up to 50 meV left. The size correction (after Kumagai and Oba) uses a static permittivity of 9.6 to 10.6 by axis.", "Where Ta has a partly filled d or f shell, its levels are less sure, since its starting structures and spins come from semilocal functionals, and a hybrid too can misplace such a shell.", "Each charge's spin was chosen at a k-point that splits degenerate levels, and in PBEsol unless another came close there, so a higher one may be the true one. Only the nearest neighbours are listed, so longer bonds may be left out.", "Spin–orbit coupling is left out, though it is strong in the 5d shell of Ta, so any level or spin that involves that shell is less sure.", "The remaining notes are on the crystal's structure and ground state.", "The gap in r²SCAN is typically 20 to 30% too narrow, by our tests."], "caution": "Some of these results are doubtful; see the notes after them.", "structure": {"cell": {"a": 3.183, "c": 5.183}, "sites": [["Ga", "2b", "1/3", "2/3", 0], ["N", "2b", "1/3", "2/3", 0.3768]], "relaxed_in": "r²SCAN", "starting_structure": "a calculated one from the Materials Project"}, "values": {"host_band_gap_eV": 3.2, "stable_charges": null, "transition_levels": [{"charges": "+2/+1", "above_valence_band_eV": null, "below_conduction_band_eV": null}, {"charges": "+1/0", "above_valence_band_eV": null, "below_conduction_band_eV": null}]}, "ground_state": {"method": "r²SCAN", "program": "our DFT code", "energy_above_hull_meV_per_atom": 0, "magnetic_order": "none"}, "notes_on_the_results": {"notes": ["VASP then relaxed the perfect cell and three of the defect's structures in HSE06, on the same lattice. The perfect cell's atoms hardly moved. The valence-band top is the perfect cell's highest level, moved by r²SCAN's step from its k-point to the true top, and the gap of 3.2 eV is HSE06's by our DFT code.", "With r²SCAN, VASP also relaxed the states that are stable or nearly so in a larger supercell, of 140 atoms whose images lie 12.2 Å apart, and corrected them likewise. That changed their energies by +0.01 eV at +2 and +0.12 eV at +1. HSE06 wasn't run in that cell, and its energies at those charges are given the same changes. A still larger cell might move a level by up to as much again, either way.", "As the Fermi level rises through the gap, the defect's charge seems to go from +2 to +1, then 0. (+2/+1) isn't settled: at a charge of +1, the study in r²SCAN, with self-interaction taken out, traps its electron, and the hybrid binds it less than that study does, and by under 0.6 eV if at all, starting from a structure from that study. (+1/0) isn't settled: at a charge of +1, the study in r²SCAN, with self-interaction taken out, traps its electron, and the hybrid binds it less than that study does, and by under 0.6 eV if at all, starting from a structure from that study. It isn't known whether the defect can turn negative.", "Counting from the valence-band top, the study from r²SCAN's energies, in the same gap, has (+2/+1) at 2.78 eV; (+1/0) not settled. That study's energy at a charge of +1 isn't plain r²SCAN's, whose self-interaction tends to spread a carrier. The trapped electron's energy is taken from its orbital, as calculated in the same structure without that carrier.", "At a charge of +2, it has 4 N at 1.94 Å, where Ga had 4 N at 1.95 Å.", "The defect's own relaxation in HSE06 gained 0.02 eV at +2. With self-interaction taken out, the study in r²SCAN traps an electron 0.42 eV from the conduction-band bottom, at a charge of +1. Methods can differ by half an eV or more on such a carrier, even on one structure.", "These further numbers aren't settled. A state at a charge of +1 isn't counted, since a carrier is bound less than in r²SCAN with its self-interaction taken out. If it is counted, then by HSE06's own states, at +2 and +1, (+2/+1) lies 0.19 eV below the conduction-band bottom.", "HSE06 often makes so wide a gap too narrow, by a few tenths of an eV or, in the widest, by over 2 eV, so levels may lie further from one edge or both than is given, and one just inside the true gap may be missed.", "This defect has settled charges or levels only in r²SCAN, so no other functional confirms them.", "Across a series of dopants on Ga's site in this crystal, r²SCAN, HSE06 and DD-RSH-CAM mostly agree on the trend of the levels that all three give as values. Among 13 dopants, 24 pairs of those levels have the same charges and lie at least 5% of the gap apart in some functional, and all three put 23 of these pairs in the same order. That leaves out any level that one of them doesn't settle, on which they may agree less. On whether a dopant can turn positive, negative, both or neither anywhere in the gap, they agree for 11 of the 13 whose stable charges all three give."]}, "run_times": {"this_property": ["Our DFT code, r²SCAN single point (4 atoms, 245 k-points): 5 s on 4 vCPUs (AMD EPYC).", "Our DFT code, HSE06 single point (4 atoms, 245 k-points): 9 s on 16 vCPUs (AMD EPYC).", "Our DFT code, r²SCAN single point with band energies (4 atoms, 486 k-points, bands at 4 k-points): 3 s on 4 vCPUs (AMD EPYC).", "Our DFT code, r²SCAN DFPT Γ-point phonons, permittivity and Born charges with their ground state (4 atoms, 486 k-points, further k-points of its own for the field's response): 17 s on 4 vCPUs (AMD EPYC).", "pydefect, finite-size charge corrections, 18 runs: 2 to 3 s each on 4 vCPUs, summing to 40 s.", "Its runs, timed or not, include those on the perfect crystal, and the semilocal search for the defect's structures."]}}